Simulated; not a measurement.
{"formula": "MnPd", "space_group": "P4/mmm", "property": "dilute substitutional solute", "of": {"solute": "Al"}, "method": {"name": "r²SCAN supercell, relaxed in a fixed cell and corrected for its strain", "program": "dft", "known_error": "In pure non-magnetic metals, plain r²SCAN missed 22 measured heats of solution by 0.13 eV on average and up to 0.5, 32 changes of volume by 0.6 Å³ and up to 3.8, with transition metals' the worst, and 18 bindings with a vacancy by 0.07 eV and up to 0.2, and all three heats at saturation were 0.3 to 0.7 eV too high; no compound was checked; no magnet was checked in this functional."}, "notes": ["One atom of Al took the place of one of Mn or Pd in an antiferromagnetic supercell of 64 atoms that repeats every 10.8 Å, and the atoms were relaxed in the fixed cell. Each of two unlike sites was calculated.", "The remaining notes are on the crystal's structure and ground state.", "r²SCAN can give a metal moments that are too large, or that the real one lacks, and can choose the wrong order.", "r²SCAN's large moments on Mn made several metals' volumes over 5% too large in our tests."], "caution": "The crystal's structure or ground state is in some doubt; see the notes after the results.", "structure": {"cell": {"a": 2.847, "c": 3.626}, "sites": [["Mn", "1a", 0, 0, 0], ["Pd", "1d", 0.5, 0.5, 0.5]], "relaxed_in": "r²SCAN", "starting_structure": "a calculated one from the Materials Project"}, "values": {"replaces": "Mn", "heat_of_solution_from_its_element_eV": -1.1, "chemical_potential_of_the_replaced_atom_for_that_heat_from_its_element_eV": -0.74, "heat_of_solution_at_saturation_eV": 0.4, "change_of_volume_Å3_per_solute_atom": -0.5}, "ground_state": {"method": "r²SCAN", "program": "dft", "energy_above_hull_meV_per_atom": 0, "magnetic_order": "antiferromagnetic"}, "notes_on_the_results": {"notes": ["Its heat of solution on Mn is −1.10 eV, counted from fcc Al (space group Fm-3m), so dissolving it gives off heat. That is for the growth of the host that favours the solute most, with a chemical potential, counted from the element at 0 K, of −0.74 eV for Mn, in equilibrium with solid Mn₇Pd₉ from the Materials Project. The heat would be 0.72 eV on Pd, in the growth that favours each. So those differences needn't be site preferences. The Al prefers the site of Mn to that of Pd by 2.55 eV where the host is grown poorest in Mn, and the site of Mn to that of Pd by 1.08 eV where it is poorest in Pd. At saturation the heat on Mn is 0.40 eV, with chemical potentials, counted from the elements at 0 K, of −0.76 eV for Al and 0.00 eV for Mn, in equilibrium with solid PdAl from the Materials Project. The higher the heat at saturation, the less dissolves.", "With the Al on Mn, relaxing moves the nearest atoms: 8 Pd by 0.04 Å inwards; 4 Mn by 0.05 Å outwards. The Al stays on the site, and as nearest neighbours has 8 Pd at 2.67 Å and 4 Mn at 2.90 Å. By the cell's stress and the host's bulk modulus, each atom of Al would shrink the crystal by 0.5 Å³, or 4% of a mean atom's volume. The Al itself has next to no moment. The cell has a net moment of 4.99 μB.", "On Pd the Al would change the volume by +2.6 Å³, and has 8 Mn at 2.75 Å and 4 Pd at 2.77 Å.", "No site between the atoms was calculated. Each cell was relaxed again after the Al had been pushed 0.3 Å off its place, so that no symmetry could hold it. That gained no more than 0.02 eV. A lower form may still have been missed. Zero-point motion and the entropy of vibrations are left out.", "The remaining notes are on the crystal's structure and ground state.", "The crystal's relaxation began in space group Pm-3m with 2 atoms in the primitive cell, and didn't keep that symmetry.", "Against the structure on which the magnetic orders were first compared, the lowest one's relaxation strains the crystal by up to 15.3%."]}, "run_times": {"this_property": ["Choice of a supercell: 4 s on 16 vCPUs (AMD EPYC).", "r²SCAN single point (4 atoms, 2,304 k-points, spin-polarised): 18 s on 4 vCPUs (AMD EPYC).", "r²SCAN single point, 2 runs (4 atoms, 2,304 k-points, spin-polarised): 16 to 17 s each on 4 vCPUs (AMD EPYC).", "r²SCAN single point, 2 runs (64 atoms, 144 k-points, spin-polarised): 2.0 to 3.1 min each on 16 vCPUs (AMD EPYC).", "r²SCAN relaxation in a fixed cell, 6 runs (64 atoms, 16 k-points, spin-polarised): from 34 s (4 steps) to 2.5 min (5 steps) on 16 vCPUs (AMD EPYC), summing to 8.0 min.", "Together these used 3.6 vCPU-hours.", "Its runs, timed or not, include those on the perfect crystal, but not any shared ones behind its elements' energies and its competing phases."]}}